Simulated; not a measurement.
{"formula": "ZrTaNb3", "space_group": "Cmcm", "property": "orbital make-up of the electronic states", "method": {"name": "r²SCAN, with Löwdin's projections of the states", "program": "our DFT code", "known_error": "In our tests on 61 crystals, our DFT code and VASP agreed within 0.05 eV on a centre and 1 point on a share nine times in ten, but another choice of orbitals often changes a share by 10 to 60% of itself, and typically moves a centre by 0.1 eV, or by 0.3 for an early metal's d and 0.7 for a metal's p."}, "notes": ["Our DFT code projects the states on free atoms' orbitals, made orthogonal by Löwdin's method, and our own script averages over energy, so counts and shares are approximate.", "A shell's centre is the mean energy of the middle 80% of its filled states, over all its element's atoms, and its marks are the means around their 10% and 90% points. Its count includes its share of the bonds, so a formally empty shell has one too.", "Energies are from the Fermi level, and states are counted down to −17 eV. A shell may have gaps between its marks, so its centre is a mean and needn't be a level. Weight in a distant band can pull a mark far out, and the centre too.", "Densities of states are of both spins, and are converged to about 5%, except beside narrow peaks and in dips. Those at the Fermi level are averaged over about 0.1 eV, so beside a steep edge they take in its tail.", "The rest of the states lies in shells that aren't named, such as most elements' outer s, or in no orbital, as between the atoms. Most metals' empty p shells aren't projected on, so their neighbours' counts and shares take in part of that weight.", "These states are calculated without spin–orbit coupling, which would split Ta 5d."], "structure": {"cell": {"a": 4.7, "b": 16.944, "c": 4.744}, "sites": [["Zr", "4c", 0, 0.0535, 0.25], ["Ta", "4c", 0, 0.2496, 0.25], ["Nb", "4c", 0, 0.4438, 0.25], ["Nb", "4c", 0, 0.6546, 0.25], ["Nb", "4c", 0, 0.8459, 0.25]], "relaxed_in": "r²SCAN", "starting_structure": "a calculated one from the Alexandria database"}, "values": {"filled_shells": {"Zr 4d": {"electrons_per_atom": 3.1, "centre_eV": -1.52, "lower_mark_eV": -3.1, "upper_mark_eV": -0.2}, "Ta 5d": {"electrons_per_atom": 3.9, "centre_eV": -1.7, "lower_mark_eV": -3.3, "upper_mark_eV": -0.3}, "Nb 4d": {"electrons_per_atom": 4.3, "centre_eV": -1.57, "lower_mark_eV": -3.2, "upper_mark_eV": -0.3}}, "states_at_the_fermi_level_per_eV_per_atom": 1.55, "mean_states_per_eV_per_atom_in_ranges_from_the_fermi_level": {"−1.5 to 0 eV": 1.55, "−0.3 to 0 eV": 1.67, "0 to 0.3 eV": 1.39, "0 to 1.5 eV": 0.74}, "shares_at_the_fermi_level_percent": {"Nb 4d": 53, "Zr 4d": 18, "Ta 5d": 15, "the rest": 15}, "states_at_the_fermi_level_per_eV_per_atom_of_its_element": {"Zr 4d": 1.37, "Ta 5d": 1.15, "Nb 4d": 1.36}}, "ground_state": {"method": "r²SCAN", "program": "our DFT code", "energy_above_hull_meV_per_atom": 72, "magnetic_order": "none"}, "notes_on_the_results": {"notes": ["Within 1.5 eV of the Fermi level the density of states, per eV and atom and averaged over about 0.1 eV, is highest (2.03) at −1.30 eV. It stays above half of that from −1.63 to +0.42 eV, which reaches beyond those 1.5 eV. Within 1.5 eV of the Fermi level it is lowest (0.32) at +1.40 eV."]}, "run_times": {"this_property": ["Our DFT code, r²SCAN single point with density of states (10 atoms, 8×8×8 k-mesh, 3,150-point k-mesh for the density of states): 45 s on 16 vCPUs (AMD EPYC)."]}}